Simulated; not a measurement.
{"formula": "SrMg3(CO3)4", "space_group": "R32", "property": "large polarons", "method": {"name": "r²SCAN, by Fröhlich's model and Feynman's solution of it, from the band masses, the Born charges and the vibrations at Γ", "program": "dft", "known_error": "In our tests on six simple semiconductors and halides, the electrons' coupling lay within 20% of the value that follows from measurements in five (listed by Devreese, arXiv:cond-mat/0004497) and was half of it in CuCl (whose measured phonon we took from memory), and holes, edges of d or f bands and compounds of Pb, Bi or Po weren't tested."}, "notes": ["Masses are in electron masses, at the polar phonons' energy from each band edge, and α is the Fröhlich coupling. The model leaves out short-range forces, which can trap a carrier whatever its α.", "Here k is in the reciprocal vectors of the cell that is given.", "The remaining notes are on the crystal's structure and ground state.", "The gap in r²SCAN is typically 20 to 30% too narrow, by our tests."], "caution": "Some of these results are doubtful; see the notes after them.", "values": {"electron_frohlich_coupling": 7.1, "electron_polaron_binding_meV": null, "electron_polaron_mass_m_e": null, "hole_frohlich_coupling": null, "hole_polaron_binding_meV": null, "hole_polaron_mass_m_e": null, "mean_longitudinal_polar_phonon_meV": 44}, "structure": {"cell": {"a": 9.576, "c": 7.902}, "sites": [["Sr", "3a", 0, 0, 0], ["Mg", "9d", 0.5466, 0, 0], ["C", "3b", 0, 0, 0.5], ["C", "9e", 0.4517, 0, 0.5], ["O", "9e", 0.5874, 0, 0.5], ["O", "9e", 0.8654, 0, 0.5], ["O", "18f", 0.0124, 0.2131, 0.1899]], "relaxed_in": "r²SCAN", "starting_structure": "a calculated one from the Alexandria database"}, "ground_state": {"method": "r²SCAN", "program": "dft", "energy_above_hull_meV_per_atom": 13, "magnetic_order": "none"}, "notes_on_the_results": {"notes": ["ε∞ is 2.63 and ε₀ is 9.61, and 1/ε∞ − 1/ε₀, as a mean over directions, is 0.274. The longitudinal polar modes that screen most lie between 7 and 198 meV. One mean stands for them only roughly.", "Electrons, at a point near k = (0, 0, 0.73): the conductivity mass is 1.6, and α uses ⟨√m⟩² = 1.6. Summed over the polar modes, α is 7.10, and with a mean phonon of 43 meV the length √(ħ/2mω) is 7.5 Å. The polaron is bound by 358 meV, and its mass is 22. The polaron's binding and mass count as no value, since so strongly coupled a carrier may well trap itself and hop, which a large polaron's model doesn't describe.", "Holes, at Γ: the conductivity mass is 6.2, and α uses ⟨√m⟩² = 7.2. Summed over the polar modes, α is 16.02, and with a mean phonon of 41 meV the length √(ħ/2mω) is 3.6 Å. The polaron is bound by 1240 meV, and its mass is 11000. With the band's anisotropy, the coupling is taken to add to the polaron's mass as α = 18.00 would in a round band. By direction and band, the masses run from about 4.2 to 23 or more, so one mass stands for them only roughly. The polaron's binding and mass are unsure, since so strongly coupled a carrier may well trap itself and hop, which a large polaron's model doesn't describe. None of these numbers for the holes counts as a value, since in r²SCAN another valley at the zone-boundary point k = (0, 1, 0.5), or a flat stretch of the band, lies within 0.05 eV of their edge, and the model leaves that out."]}, "run_times": {"this_property": ["r²SCAN DFPT Γ-point phonons, permittivity and Born charges with their ground state (20 atoms, 54 k-points, further k-points of its own for the field's response): 36 s on 16 vCPUs (AMD EPYC).", "r²SCAN single point with band energies, 2 runs (20 atoms, 54 k-points): 10 s (bands at 56 k-points) and 11 s (bands at 71 k-points) on 16 vCPUs (AMD EPYC).", "r²SCAN single point with band energies, 4 runs (20 atoms, 54 k-points): from 11 s (bands at 1 k-point) to 14 s (bands at 10 k-points) on 4 vCPUs (AMD EPYC), summing to 48 s.", "Together these used 18 vCPU-minutes."]}}